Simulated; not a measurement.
{"formula": "Ca2IrAgC", "space_group": "P4/mmm", "property": "band gap", "method": {"name": "HSE06, without phonons or spin–orbit coupling", "program": "dft", "known_error": "In our tests HSE06 closed several narrow gaps, of up to 0.3 eV, and an optical one of 0.75 eV. A zero can also be false where the real crystal has a lower symmetry."}, "values": {"band_gap_eV": 0.0, "band_gap_with_spin_orbit_eV": null}, "structure": {"cell": {"a": 5.138, "c": 3.822}, "sites": [["Ca", "2e", 0, 0.5, 0.5], ["Ir", "1a", 0, 0, 0], ["Ag", "1c", 0.5, 0.5, 0], ["C", "1b", 0, 0, 0.5]], "relaxed_in": "r²SCAN", "starting_structure": "a calculated one from the Alexandria database"}, "ground_state": {"method": "r²SCAN", "program": "dft", "energy_above_hull_meV_per_atom": 24, "band_gap_eV": 0.0, "band_gap_with_spin_orbit_eV": 0.0, "magnetic_order": "none"}, "notes_on_the_results": {"notes": ["HSE06 with spin–orbit coupling wasn't run, since so plain a metal would have no gap with it either."]}, "run_times": {"this_property": ["HSE06 single point with band energies (5 atoms, 224 k-points, bands at 7 k-points): 20 s on 16 vCPUs (AMD EPYC)."]}}